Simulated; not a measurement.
{"material": "amorphous Hf₇₇Ti₁₃Si₁₀ oxide", "nominal_atomic_percent": {"Hf": 25.67, "O": 66.67, "Si": 3.33, "Ti": 4.33}, "how_its_cells_were_made": "The learned potential PET-MAD-S 1.6 cooled 6 melts of about 100 atoms (starting temperature 4200 to 4500 K) at 93 to 98 K/ps, with its pressure corrected to DFT's, to 45% of their starting temperature, and then to 300 K in a few ps. VASP, in r²SCAN+rVV10 without spin, then relaxed each glass's atoms and volume at 0 K. Springs kept the hot anions from pairing. So fast a quench leaves more disorder than a real glass has, and the composition may really crystallise or unmix.", "cell": "Number 3 of 6. One cell's values scatter about the glass's.", "atoms_in_the_cell": {"Hf": 26, "O": 68, "Si": 3, "Ti": 5}, "structure": {"method": "A learned potential's quench, last relaxed in r²SCAN+rVV10 by our DFT code.", "cubic_cell_side_angstrom": 11.009, "positions_angstrom": {"Hf": [[3.57, 0.67, 4.74], [3.44, 10.36, 9.85], [6.15, 6.37, 2.69], [3.89, 7.03, 10.66], [8.68, 8.04, 8.87], [9.74, 2.42, 1.88], [6.2, 2.78, 6.31], [6.39, 10.21, 7.91], [2.41, 3.61, 6.79], [2.93, 8.76, 7.07], [4.44, 9.36, 2.07], [0.42, 1.48, 5.11], [8.99, 1.87, 8.24], [10.52, 10.56, 0.08], [1.15, 7.77, 2.39], [1.21, 1.01, 8.53], [1.93, 4.49, 0.76], [7.25, 0.03, 11.01], [6.4, 8.24, 5.47], [9.12, 6.98, 4.22], [0.64, 7.46, 10.39], [7.81, 9.26, 2.51], [6.38, 1.47, 3.24], [8.92, 5.81, 0.97], [7.13, 3.13, 0.43], [0.05, 4.48, 3.88]], "O": [[5.48, 0.08, 9.8], [0.63, 5.23, 10.11], [7.87, 3.1, 7.21], [4.47, 3.17, 7.71], [4.99, 2.24, 4.64], [4.58, 7.59, 6.18], [7.77, 0.05, 3.31], [6.35, 9.79, 1.26], [4.5, 9.4, 8.24], [10.25, 2.58, 3.86], [7.15, 6.48, 4.61], [5.57, 3.48, 10.02], [6.84, 5.03, 1.31], [8.28, 8.88, 4.66], [9.09, 3.85, 0.49], [0.88, 3.51, 5.45], [3.34, 4.34, 2.23], [1.55, 0.16, 10.54], [3.37, 1.31, 9.18], [9.94, 3.56, 8.86], [10.37, 8.87, 9.7], [1.99, 10.22, 8.17], [10.01, 0.09, 4.96], [1.97, 1.09, 3.65], [7.42, 1.65, 5.07], [0.75, 5.13, 7.49], [1.52, 3.13, 8.64], [1.45, 7.48, 6.49], [4.12, 8.96, 0.05], [9.4, 5.28, 3.12], [3.13, 9.99, 5.62], [5.75, 1.14, 7.46], [2.38, 7.81, 9.4], [7.42, 1.78, 9.67], [6.27, 10.19, 5.82], [2.19, 6.64, 0.82], [3.34, 4.96, 10.27], [0.81, 8.98, 0.79], [7.79, 2.78, 2.47], [2.29, 2.56, 0.48], [10.38, 0.73, 9.44], [0.14, 0.84, 1.6], [3.21, 4.44, 5.06], [0.39, 3.85, 1.95], [8.5, 6.68, 10.24], [10.71, 6.65, 1.07], [8.04, 7.22, 2.26], [3.5, 0.04, 1.12], [10.53, 8.11, 3.43], [4.48, 6.06, 3.9], [5.93, 8.45, 3.39], [2.77, 8.71, 2.93], [1.66, 5.86, 3.49], [8.83, 1.16, 0.62], [3.43, 5.36, 7.45], [4.84, 11.01, 3.33], [6.13, 1.52, 1.11], [8.29, 0.15, 7.19], [10.49, 5.99, 5.39], [5.28, 6.35, 9.33], [4.88, 7.14, 1.43], [8.87, 9.71, 0.91], [5.87, 4.83, 6.26], [10.84, 1.49, 7.08], [10.07, 7.12, 7.73], [7.25, 8.28, 7.37], [7.7, 9.76, 9.46], [2.39, 1.61, 6.34]], "Si": [[0.21, 6.52, 6.78], [3.16, 5.15, 3.58], [0.33, 4.27, 8.84]], "Ti": [[5.11, 1.85, 9.08], [8.26, 10.96, 5.31], [4.58, 4.76, 8.99], [2.01, 1.02, 1.28], [4.45, 5.76, 5.95]]}}, "density": {"method": "The volume that VASP's r²SCAN+rVV10 gave after the learned potential's quench.", "known_error": "It was 4% from the measured density (root mean square) in 45 oxide glasses and dense films.", "g_per_cm3": 7.53}, "thermal_conductivity": {"method": "Calculated by the harmonic theory of Allen and Feldman, in r²SCAN+rVV10 without spin, by our plane-wave PAW DFT code. That relaxed the cell's atoms again at its volume, to 0.003 eV/Å, and found its force constants by perturbation theory, at 500 eV and Γ. They were interpolated to 4×4×4 wavevectors, with the long-ranged forces of the Born charges. A mode's diffusivity sums its couplings to the others by the heat flux, and we gave that sum's delta function a Gaussian's standard deviation of 1.1 meV, which is four spacings of the lower half of the modes. The modes have Bose–Einstein statistics, and the structure is frozen at every temperature. Anharmonicity, the long free paths of sound waves, any electrons' heat and a film's interfaces are left out.", "known_error": "It usually reads low, and it failed its check on films. For about 55 bulk oxide glasses at room temperature, it gave a median 0.8 of the measured value, and 0.65 to 1.1 for eight in ten. About a quarter of those were measured as diffusivities, which we multiplied by our own heat capacities. For 19 oxide and nitride films the median was 0.8 too, but that range was 0.5 to 1.6, and it predicted the changes between one laboratory's films no better than assuming none. In–Zn and In–Ga–Zn oxides read 0.45 to 0.75, and no oxide of Hf or Zr could be checked. Other temperatures are nearly unchecked, and the cold values can be much lower still, as Si₃N₄'s was at 100 K.", "cautions": ["Some of these results are doubtful; see the notes after them."], "at_300_k_w_per_m_k": 0.719, "along_x_y_and_z_at_300_k_w_per_m_k": [0.71, 0.695, 0.754], "by_temperature_w_per_m_k": {"100 K": 0.355, "150 K": 0.486, "200 K": 0.587, "250 K": 0.664, "300 K": 0.719, "400 K": 0.791, "500 K": 0.832, "600 K": 0.857}, "notes_on_the_results": {"cautions": ["In this cell, some interpolated modes away from Γ are imaginary, and are left out."]}}, "dielectric_response": {"method": "Perturbation theory in r²SCAN+rVV10 by our DFT code, on a shifted 2×2×2 mesh, with the ions' part from the harmonic modes at Γ. One soft mode can dominate that part in a cell.", "known_error": "These weren't themselves checked against measurements. In 356 oxide cells both constants were a median 2% above those of a method in VASP, whose static constant erred by about 25% against measured oxides. That one was 1.6 to 1.8 times too high for five of nine films with much La or Zr, and only 0.4 to 0.6 of the four highest measured constants, those of Nb₂O₅, SrTa₂O₆, LaLuO₃ and a bismuth borate.", "electronic_dielectric_constant": 4.03, "static_dielectric_constant": 18.4, "mean_born_charges_e": {"Hf": 4.97, "O": -2.38, "Si": 3.58, "Ti": 4.39}}, "run_times": ["r²SCAN+rVV10 relaxation, perturbation theory with a field and Allen–Feldman sums in our DFT code (102 atoms): 833 s on 16 vCPUs (AMD EPYC)."]}